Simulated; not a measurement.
{"formula": "Ag2Cu(NO3)4", "space_group": "P-1", "property": "infrared spectrum", "method": {"name": "r²SCAN, from the harmonic vibrations at Γ and the Born charges, with those charges from Berry phases, and with the electronic permittivity in HSE06", "program": "dft", "known_error": "In our tests of r²SCAN on 200 measured infrared and Raman lines of 41 crystals, half of the frequencies were within 1.6% and nine in ten within 7%, soft ones worst, but no intensity was compared with a measurement; none of those tests was on a magnet."}, "notes": ["In our tests HSE06's electronic permittivity was 5% below the measured one in MnO, and 7 to 25% below PBEsol+U's in four oxides.", "By symmetry, the optical modes are 54Ag, seen in Raman spectra alone; and 57Au, seen in infrared spectra alone.", "Only a few kinds of bond are examined in naming a mode's motion, so it may also stretch others.", "The lines are at their harmonic, transverse frequencies. Stability away from Γ wasn't calculated. Intensities are areas, averaged over directions and for a mole of the formula as it's written. A relative one has the largest as 100, and is null where symmetry forbids the line. Only the main shares of the kinetic energy are given.", "The remaining notes are on the crystal's structure and ground state.", "r²SCAN can choose the wrong magnetic order, or give one to a crystal that really has none."], "caution": "Some of these results are doubtful; see the notes after them.", "values": {"infrared_active_lines": 57, "strongest_line_cm-1": 1284, "its_intensity_km_per_mol": 1337, "total_intensity_km_per_mol": 8949, "highest_polar_longitudinal_frequency_cm-1": 1535, "lines": [{"frequency_cm-1": 28, "symmetry": "Ag", "relative_intensity": null, "raman_active": true, "kinetic_energy": "Ag 87%"}, {"frequency_cm-1": 34, "symmetry": "Au", "relative_intensity": 1, "raman_active": false, "kinetic_energy": "Ag 81%"}, {"frequency_cm-1": 38, "symmetry": "Ag", "relative_intensity": null, "raman_active": true, "kinetic_energy": "Ag 53%, O 37%"}, {"frequency_cm-1": 41, "symmetry": "Au", "relative_intensity": 0, "raman_active": false, "kinetic_energy": "O 61%, Ag 17%, Cu 15%"}, {"frequency_cm-1": 44, "symmetry": "Au", "relative_intensity": 2, "raman_active": false, "kinetic_energy": "Ag 42%, O 37%, Cu 15%"}, {"frequency_cm-1": 51, "symmetry": "Ag", "relative_intensity": null, "raman_active": true, "kinetic_energy": "Ag 69%, O 25%"}, {"frequency_cm-1": 52, "symmetry": "Au", "relative_intensity": 1, "raman_active": false, "kinetic_energy": "Ag 58%, O 28%"}, {"frequency_cm-1": 55, "symmetry": "Ag", "relative_intensity": null, "raman_active": true, "kinetic_energy": "Ag 63%, O 30%"}, {"frequency_cm-1": 56, "symmetry": "Au", "relative_intensity": 0, "raman_active": false, "kinetic_energy": "Ag 42%, O 37%"}, {"frequency_cm-1": 63, "symmetry": "Ag", "relative_intensity": null, "raman_active": true, "kinetic_energy": "Ag 69%, O 26%"}, {"frequency_cm-1": 67, "symmetry": "Ag", "relative_intensity": null, "raman_active": true, "kinetic_energy": "Ag 66%, O 28%"}, {"frequency_cm-1": 69, "symmetry": "Ag", "relative_intensity": null, "raman_active": true, "kinetic_energy": "Ag 58%, O 37%"}, {"frequency_cm-1": 78, "symmetry": "Au", "relative_intensity": 0, "raman_active": false, "kinetic_energy": "O 75%", "motion": "shifts NO₃ groups"}, {"frequency_cm-1": 79, "symmetry": "Au", "relative_intensity": 0, "raman_active": false, "kinetic_energy": "O 41%, Ag 30%, Cu 24%"}, {"frequency_cm-1": 80, "symmetry": "Ag", "relative_intensity": null, "raman_active": true, "kinetic_energy": "O 69%, Ag 17%", "motion": "shifts NO₃ groups"}, {"frequency_cm-1": 85, "symmetry": "Ag", "relative_intensity": null, "raman_active": true, "kinetic_energy": "O 64%, Ag 20%, N 16%", "motion": "shifts NO₃ groups"}, {"frequency_cm-1": 88, "symmetry": "Au", "relative_intensity": 2, "raman_active": false, "kinetic_energy": "O 42%, Ag 39%"}, {"frequency_cm-1": 89, "symmetry": "Ag", "relative_intensity": null, "raman_active": true, "kinetic_energy": "O 79%", "motion": "shifts NO₃ groups"}, {"frequency_cm-1": 91, "symmetry": "Au", "relative_intensity": 0, "raman_active": false, "kinetic_energy": "O 59%, Cu 27%"}, {"frequency_cm-1": 96, "symmetry": "Au", "relative_intensity": 0, "raman_active": false, "kinetic_energy": "O 44%, Ag 35%"}, {"frequency_cm-1": 101, "symmetry": "Ag", "relative_intensity": null, "raman_active": true, "kinetic_energy": "O 85%"}, {"frequency_cm-1": 102, "symmetry": "Au", "relative_intensity": 0, "raman_active": false, "kinetic_energy": "O 60%, Cu 22%"}, {"frequency_cm-1": 108, "symmetry": "Au", "relative_intensity": 0, "raman_active": false, "kinetic_energy": "O 58%, Ag 17%, Cu 16%"}, {"frequency_cm-1": 109, "symmetry": "Ag", "relative_intensity": null, "raman_active": true, "kinetic_energy": "O 81%", "motion": "shifts NO₃ groups"}, {"frequency_cm-1": 111, "symmetry": "Au", "relative_intensity": 0, "raman_active": false, "kinetic_energy": "O 69%"}, {"frequency_cm-1": 112, "symmetry": "Ag", "relative_intensity": null, "raman_active": true, "kinetic_energy": "O 78%", "motion": "shifts NO₃ groups"}, {"frequency_cm-1": 114, "symmetry": "Au", "relative_intensity": 0, "raman_active": false, "kinetic_energy": "O 75%"}, {"frequency_cm-1": 121, "symmetry": "Ag", "relative_intensity": null, "raman_active": true, "kinetic_energy": "O 90%", "motion": "turns NO₃ groups"}, {"frequency_cm-1": 121, "symmetry": "Au", "relative_intensity": 0, "raman_active": false, "kinetic_energy": "O 42%, Cu 37%"}, {"frequency_cm-1": 127, "symmetry": "Ag", "relative_intensity": null, "raman_active": true, "kinetic_energy": "O 87%", "motion": "turns NO₃ groups"}, {"frequency_cm-1": 131, "symmetry": "Ag", "relative_intensity": null, "raman_active": true, "kinetic_energy": "O 83%", "motion": "shifts NO₃ groups"}, {"frequency_cm-1": 133, "symmetry": "Au", "relative_intensity": 2, "raman_active": false, "kinetic_energy": "O 72%, Cu 15%"}, {"frequency_cm-1": 134, "symmetry": "Ag", "relative_intensity": null, "raman_active": true, "kinetic_energy": "O 90%", "motion": "turns NO₃ groups"}, {"frequency_cm-1": 137, "symmetry": "Au", "relative_intensity": 0, "raman_active": false, "kinetic_energy": "O 75%", "motion": "turns NO₃ groups"}, {"frequency_cm-1": 149, "symmetry": "Au", "relative_intensity": 0, "raman_active": false, "kinetic_energy": "O 79%"}, {"frequency_cm-1": 154, "symmetry": "Ag", "relative_intensity": null, "raman_active": true, "kinetic_energy": "O 93%", "motion": "turns NO₃ groups"}, {"frequency_cm-1": 157, "symmetry": "Ag", "relative_intensity": null, "raman_active": true, "kinetic_energy": "O 75%"}, {"frequency_cm-1": 157, "symmetry": "Au", "relative_intensity": 0, "raman_active": false, "kinetic_energy": "O 81%", "motion": "turns NO₃ groups"}, {"frequency_cm-1": 165, "symmetry": "Ag", "relative_intensity": null, "raman_active": true, "kinetic_energy": "O 72%, N 15%", "motion": "shifts NO₃ groups"}, {"frequency_cm-1": 166, "symmetry": "Au", "relative_intensity": 1, "raman_active": false, "kinetic_energy": "O 84%", "motion": "turns NO₃ groups"}, {"frequency_cm-1": 175, "symmetry": "Ag", "relative_intensity": null, "raman_active": true, "kinetic_energy": "O 84%", "motion": "turns NO₃ groups"}, {"frequency_cm-1": 178, "symmetry": "Au", "relative_intensity": 1, "raman_active": false, "kinetic_energy": "O 75%"}, {"frequency_cm-1": 183, "symmetry": "Ag", "relative_intensity": null, "raman_active": true, "kinetic_energy": "O 87%"}, {"frequency_cm-1": 185, "symmetry": "Ag", "relative_intensity": null, "raman_active": true, "kinetic_energy": "O 85%"}, {"frequency_cm-1": 187, "symmetry": "Au", "relative_intensity": 1, "raman_active": false, "kinetic_energy": "O 76%"}, {"frequency_cm-1": 197, "symmetry": "Au", "relative_intensity": 2, "raman_active": false, "kinetic_energy": "O 69%, Cu 20%"}, {"frequency_cm-1": 199, "symmetry": "Au", "relative_intensity": 2, "raman_active": false, "kinetic_energy": "O 67%, Cu 23%"}, {"frequency_cm-1": 201, "symmetry": "Au", "relative_intensity": 0, "raman_active": false, "kinetic_energy": "O 86%"}, {"frequency_cm-1": 202, "symmetry": "Ag", "relative_intensity": null, "raman_active": true, "kinetic_energy": "O 89%", "motion": "turns NO₃ groups"}, {"frequency_cm-1": 224, "symmetry": "Au", "relative_intensity": 2, "raman_active": false, "kinetic_energy": "O 77%"}, {"frequency_cm-1": 224, "symmetry": "Ag", "relative_intensity": null, "raman_active": true, "kinetic_energy": "O 90%", "motion": "turns NO₃ groups"}, {"frequency_cm-1": 229, "symmetry": "Au", "relative_intensity": 0, "raman_active": false, "kinetic_energy": "O 86%", "motion": "turns NO₃ groups"}, {"frequency_cm-1": 234, "symmetry": "Ag", "relative_intensity": null, "raman_active": true, "kinetic_energy": "O 91%", "motion": "turns NO₃ groups"}, {"frequency_cm-1": 238, "symmetry": "Au", "relative_intensity": 0, "raman_active": false, "kinetic_energy": "O 84%", "motion": "turns NO₃ groups"}, {"frequency_cm-1": 243, "symmetry": "Ag", "relative_intensity": null, "raman_active": true, "kinetic_energy": "O 94%", "motion": "turns NO₃ groups"}, {"frequency_cm-1": 244, "symmetry": "Au", "relative_intensity": 0, "raman_active": false, "kinetic_energy": "O 84%", "motion": "turns NO₃ groups"}, {"frequency_cm-1": 248, "symmetry": "Ag", "relative_intensity": null, "raman_active": true, "kinetic_energy": "O 93%", "motion": "turns NO₃ groups"}, {"frequency_cm-1": 294, "symmetry": "Ag", "relative_intensity": null, "raman_active": true, "kinetic_energy": "O 88%"}, {"frequency_cm-1": 302, "symmetry": "Ag", "relative_intensity": null, "raman_active": true, "kinetic_energy": "O 86%"}, {"frequency_cm-1": 338, "symmetry": "Au", "relative_intensity": 8, "raman_active": false, "kinetic_energy": "Cu 47%, O 46%", "motion": "stretches Cu–O"}, {"frequency_cm-1": 340, "symmetry": "Au", "relative_intensity": 0, "raman_active": false, "kinetic_energy": "Cu 48%, O 46%", "motion": "stretches Cu–O"}, {"frequency_cm-1": 343, "symmetry": "Au", "relative_intensity": 6, "raman_active": false, "kinetic_energy": "Cu 47%, O 46%", "motion": "stretches Cu–O"}, {"frequency_cm-1": 366, "symmetry": "Au", "relative_intensity": 7, "raman_active": false, "kinetic_energy": "O 48%, Cu 44%", "motion": "stretches Cu–O"}, {"frequency_cm-1": 708, "symmetry": "Ag", "relative_intensity": null, "raman_active": true, "kinetic_energy": "O 95%", "motion": "bends NO₃ groups"}, {"frequency_cm-1": 711, "symmetry": "Au", "relative_intensity": 0, "raman_active": false, "kinetic_energy": "O 95%", "motion": "bends NO₃ groups"}, {"frequency_cm-1": 712, "symmetry": "Ag", "relative_intensity": null, "raman_active": true, "kinetic_energy": "O 94%", "motion": "bends NO₃ groups"}, {"frequency_cm-1": 715, "symmetry": "Au", "relative_intensity": 0, "raman_active": false, "kinetic_energy": "O 94%", "motion": "bends NO₃ groups"}, {"frequency_cm-1": 721, "symmetry": "Ag", "relative_intensity": null, "raman_active": true, "kinetic_energy": "O 94%", "motion": "bends NO₃ groups"}, {"frequency_cm-1": 722, "symmetry": "Ag", "relative_intensity": null, "raman_active": true, "kinetic_energy": "O 94%", "motion": "bends NO₃ groups"}, {"frequency_cm-1": 724, "symmetry": "Au", "relative_intensity": 0, "raman_active": false, "kinetic_energy": "O 94%", "motion": "bends NO₃ groups"}, {"frequency_cm-1": 726, "symmetry": "Au", "relative_intensity": 0, "raman_active": false, "kinetic_energy": "O 94%", "motion": "bends NO₃ groups"}, {"frequency_cm-1": 750, "symmetry": "Ag", "relative_intensity": null, "raman_active": true, "kinetic_energy": "O 93%", "motion": "bends NO₃ groups"}, {"frequency_cm-1": 753, "symmetry": "Ag", "relative_intensity": null, "raman_active": true, "kinetic_energy": "O 93%", "motion": "bends NO₃ groups"}, {"frequency_cm-1": 764, "symmetry": "Au", "relative_intensity": 1, "raman_active": false, "kinetic_energy": "O 91%", "motion": "bends NO₃ groups"}, {"frequency_cm-1": 766, "symmetry": "Ag", "relative_intensity": null, "raman_active": true, "kinetic_energy": "O 93%", "motion": "bends NO₃ groups"}, {"frequency_cm-1": 767, "symmetry": "Au", "relative_intensity": 1, "raman_active": false, "kinetic_energy": "O 92%", "motion": "bends NO₃ groups"}, {"frequency_cm-1": 769, "symmetry": "Au", "relative_intensity": 0, "raman_active": false, "kinetic_energy": "O 90%", "motion": "bends NO₃ groups"}, {"frequency_cm-1": 773, "symmetry": "Ag", "relative_intensity": null, "raman_active": true, "kinetic_energy": "O 89%", "motion": "bends NO₃ groups"}, {"frequency_cm-1": 780, "symmetry": "Au", "relative_intensity": 0, "raman_active": false, "kinetic_energy": "O 75%, N 24%", "motion": "bends NO₃ groups"}, {"frequency_cm-1": 784, "symmetry": "Ag", "relative_intensity": null, "raman_active": true, "kinetic_energy": "N 76%, O 24%", "motion": "bends NO₃ groups"}, {"frequency_cm-1": 784, "symmetry": "Au", "relative_intensity": 2, "raman_active": false, "kinetic_energy": "N 75%, O 25%", "motion": "bends NO₃ groups"}, {"frequency_cm-1": 785, "symmetry": "Ag", "relative_intensity": null, "raman_active": true, "kinetic_energy": "N 72%, O 28%", "motion": "bends NO₃ groups"}, {"frequency_cm-1": 786, "symmetry": "Au", "relative_intensity": 0, "raman_active": false, "kinetic_energy": "N 67%, O 32%", "motion": "bends NO₃ groups"}, {"frequency_cm-1": 790, "symmetry": "Au", "relative_intensity": 1, "raman_active": false, "kinetic_energy": "N 66%, O 34%", "motion": "bends NO₃ groups"}, {"frequency_cm-1": 791, "symmetry": "Ag", "relative_intensity": null, "raman_active": true, "kinetic_energy": "N 75%, O 25%", "motion": "bends NO₃ groups"}, {"frequency_cm-1": 796, "symmetry": "Au", "relative_intensity": 0, "raman_active": false, "kinetic_energy": "N 72%, O 28%", "motion": "bends NO₃ groups"}, {"frequency_cm-1": 797, "symmetry": "Ag", "relative_intensity": null, "raman_active": true, "kinetic_energy": "N 75%, O 25%", "motion": "bends NO₃ groups"}, {"frequency_cm-1": 1030, "symmetry": "Au", "relative_intensity": 4, "raman_active": false, "kinetic_energy": "O 87%", "motion": "stretches N–O"}, {"frequency_cm-1": 1030, "symmetry": "Ag", "relative_intensity": null, "raman_active": true, "kinetic_energy": "O 87%", "motion": "stretches N–O"}, {"frequency_cm-1": 1033, "symmetry": "Au", "relative_intensity": 29, "raman_active": false, "kinetic_energy": "O 87%", "motion": "stretches N–O"}, {"frequency_cm-1": 1034, "symmetry": "Ag", "relative_intensity": null, "raman_active": true, "kinetic_energy": "O 89%", "motion": "stretches N–O"}, {"frequency_cm-1": 1040, "symmetry": "Au", "relative_intensity": 11, "raman_active": false, "kinetic_energy": "O 91%", "motion": "stretches N–O"}, {"frequency_cm-1": 1044, "symmetry": "Ag", "relative_intensity": null, "raman_active": true, "kinetic_energy": "O 92%", "motion": "stretches N–O"}, {"frequency_cm-1": 1060, "symmetry": "Au", "relative_intensity": 3, "raman_active": false, "kinetic_energy": "O 97%", "motion": "stretches N–O symmetrically"}, {"frequency_cm-1": 1061, "symmetry": "Ag", "relative_intensity": null, "raman_active": true, "kinetic_energy": "O 97%", "motion": "stretches N–O symmetrically"}, {"frequency_cm-1": 1279, "symmetry": "Ag", "relative_intensity": null, "raman_active": true, "kinetic_energy": "N 61%, O 39%", "motion": "stretches N–O antisymmetrically"}, {"frequency_cm-1": 1284, "symmetry": "Au", "relative_intensity": 90, "raman_active": false, "kinetic_energy": "N 62%, O 38%", "motion": "stretches N–O antisymmetrically"}, {"frequency_cm-1": 1284, "symmetry": "Au", "relative_intensity": 100, "raman_active": false, "kinetic_energy": "N 61%, O 39%", "motion": "stretches N–O antisymmetrically"}, {"frequency_cm-1": 1292, "symmetry": "Au", "relative_intensity": 57, "raman_active": false, "kinetic_energy": "N 65%, O 35%", "motion": "stretches N–O antisymmetrically"}, {"frequency_cm-1": 1297, "symmetry": "Ag", "relative_intensity": null, "raman_active": true, "kinetic_energy": "N 65%, O 35%", "motion": "stretches N–O antisymmetrically"}, {"frequency_cm-1": 1320, "symmetry": "Au", "relative_intensity": 71, "raman_active": false, "kinetic_energy": "N 68%, O 32%", "motion": "stretches N–O antisymmetrically"}, {"frequency_cm-1": 1330, "symmetry": "Ag", "relative_intensity": null, "raman_active": true, "kinetic_energy": "N 65%, O 35%", "motion": "stretches N–O antisymmetrically"}, {"frequency_cm-1": 1351, "symmetry": "Ag", "relative_intensity": null, "raman_active": true, "kinetic_energy": "N 67%, O 33%", "motion": "stretches N–O antisymmetrically"}, {"frequency_cm-1": 1455, "symmetry": "Au", "relative_intensity": 58, "raman_active": false, "kinetic_energy": "N 70%, O 30%", "motion": "stretches N–O antisymmetrically"}, {"frequency_cm-1": 1460, "symmetry": "Ag", "relative_intensity": null, "raman_active": true, "kinetic_energy": "N 70%, O 30%", "motion": "stretches N–O antisymmetrically"}, {"frequency_cm-1": 1479, "symmetry": "Au", "relative_intensity": 67, "raman_active": false, "kinetic_energy": "N 70%, O 30%", "motion": "stretches N–O antisymmetrically"}, {"frequency_cm-1": 1479, "symmetry": "Ag", "relative_intensity": null, "raman_active": true, "kinetic_energy": "N 70%, O 30%", "motion": "stretches N–O antisymmetrically"}, {"frequency_cm-1": 1491, "symmetry": "Au", "relative_intensity": 94, "raman_active": false, "kinetic_energy": "N 70%, O 30%", "motion": "stretches N–O antisymmetrically"}, {"frequency_cm-1": 1496, "symmetry": "Ag", "relative_intensity": null, "raman_active": true, "kinetic_energy": "N 70%, O 30%", "motion": "stretches N–O antisymmetrically"}, {"frequency_cm-1": 1508, "symmetry": "Ag", "relative_intensity": null, "raman_active": true, "kinetic_energy": "N 70%, O 30%", "motion": "stretches N–O antisymmetrically"}, {"frequency_cm-1": 1512, "symmetry": "Au", "relative_intensity": 29, "raman_active": false, "kinetic_energy": "N 70%, O 30%", "motion": "stretches N–O antisymmetrically"}]}, "structure": {"cell": {"a": 7.549, "b": 8.035, "c": 8.623, "alpha": 66.06, "beta": 87.53, "gamma": 86.49}, "sites": [["Ag", "2i", 0.0552, 0.7965, 0.5321], ["Ag", "2i", 0.4263, 0.291, -0.0137], ["Cu", "1a", 0, 0, 0], ["Cu", "1h", 0.5, 0.5, 0.5], ["N", "2i", 0.0915, 0.3436, 0.778], ["N", "2i", 0.2253, 0.8489, 0.8369], ["N", "2i", 0.2946, 0.4026, 0.2978], ["N", "2i", 0.3975, 0.8664, 0.3085], ["O", "2i", 0.0344, 0.6789, 0.2959], ["O", "2i", 0.0967, 0.9168, 0.7406], ["O", "2i", 0.1393, 0.215, 0.9223], ["O", "2i", 0.1787, 0.4814, 0.7257], ["O", "2i", 0.2183, 0.8588, 0.9814], ["O", "2i", 0.2297, 0.4057, 0.1686], ["O", "2i", 0.2382, 0.311, 0.4436], ["O", "2i", 0.2933, 1.0008, 0.2657], ["O", "2i", 0.3582, 0.728, 0.448], ["O", "2i", 0.3559, 0.7733, 0.7987], ["O", "2i", 0.4294, 0.5005, 0.2831], ["O", "2i", 0.466, 0.1431, 0.7715]], "relaxed_in": "r²SCAN", "starting_structure": "a calculated one from the Materials Project"}, "ground_state": {"method": "r²SCAN", "program": "dft", "energy_above_hull_meV_per_atom": 0, "magnetic_order": "ferromagnetic", "kind_of_order_is_decided_in_this_method": false}, "notes_on_the_results": {"notes": ["The second strongest line, at 1491 cm⁻¹, is 94% as strong as the strongest, so a small error could make them change places.", "The Born charges, as means over directions and each element's atoms, are 1.35 for Ag, 1.85 for Cu, 2.02 for N and −1.05 for O. A line's dipole needn't follow from the mean Born charges, since their principal values run from 0.86 to 2.50 for Cu, from 0.17 to 3.43 for N and from −2.25 to −0.21 for O.", "The remaining notes are on the crystal's structure and ground state.", "The magnetic order is undecided, since the lowest states are too close to rank with confidence.", "The gap depends on the order: in r²SCAN and on the same k-points, another state, with opposed spins and no net moment, has a gap that is 0.10 eV wider.", "Without a U, the gap in r²SCAN of a compound with moments on an open d shell can be several times too narrow."]}, "run_times": {"this_property": ["r²SCAN finite-difference Γ-point phonons with their ground state (38 atoms, 36 k-points, spin-polarised): 95 min on 16 vCPUs (Intel Xeon).", "r²SCAN single point with Berry-phase polarisation, 115 runs (38 atoms, 4×4×4 k-mesh, spin-polarised): 42 s to 2.9 min each on 16 vCPUs, summing to 3.2 h.", "HSE06 single point (38 atoms, 12 k-points, spin-polarised): 2.2 min on 16 vCPUs (Intel Xeon).", "HSE06 DFPT permittivity and Born charges with their ground state (38 atoms, 12 k-points, further k-points of its own for the field's response, spin-polarised): 22 min on 32 vCPUs (Intel Xeon).", "Together these used 88 vCPU-hours."]}}